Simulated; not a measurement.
{"formula": "Pd3Pb", "space_group": "Pm-3m", "property": "relaxed structure and ground state", "method": {"name": "B3LYP", "program": "dft", "in_general": "The crystal is relaxed with density functional theory in a plane-wave PAW code, using B3LYP, a hybrid functional that was fitted to molecules, with a fifth of exact exchange, with spin. DFT starts from a learned potential's guess (PET-MAD or PET-OMat) where that lies near the starting structure, and from the starting structure too where the guess goes far. A few collinear magnetic orders are tried wherever a moment survives, and the relaxation keeps the starting symmetry unless such an order lowers it. All this is at 0 K, for perfectly ordered crystals, without zero-point energy, spin–orbit coupling, a Hubbard U or long-range dispersion forces. Here r²SCAN relaxes each crystal first and searches its magnetic orders. B3LYP then relaxes it again on a coarser k-mesh, and its energy is corrected to the usual mesh by the change that r²SCAN shows between the two. In HSE06, where we tested it, that leaves an error of about 2 meV per atom in an insulator, and up to 20 in a metal. Where both functionals give a crystal no moments and a gap of over 0.15 eV, and r²SCAN shows that the coarser mesh displaces its structure, that is corrected in the same way."}, "notes": ["B3LYP began from r²SCAN's result, and ran on a coarser k-mesh. Its energy is corrected to the usual mesh by the change that r²SCAN shows between the two, which in a metal leaves it uncertain by 5 to 20 meV per atom."], "values": {"volume_Å3_per_atom": 17.94, "density_g_per_cm3": 12.18, "formation_energy_eV_per_atom": -0.401, "band_gap_eV": 0.0, "magnetic_order": "none"}, "structure": {"cell": {"a": 4.156}, "sites": [["Pd", "3c", 0, 0.5, 0.5], ["Pb", "1a", 0, 0, 0]], "relaxed_in": "B3LYP", "starting_structure": "a measured one from the Crystallography Open Database", "before_relaxation": {"space_group": "Pm-3m", "cell": {"a": 4.014}, "sites": [["Pd", "3c", 0, 0.5, 0.5], ["Pb", "1a", 0, 0, 0]]}}, "measured": ["Measured at an unlisted temperature: a = 4.014 Å (Zeitschrift für Metallkunde 37, 137, 1946; COD 1538795). Cells that old were often given in kX units, and so may be 0.2% too short. The relaxed volume is 11.0% larger."], "notes_on_the_results": {"notes": ["Relaxed Pd₃Pb: space group Pm-3m, 4 atoms in the primitive cell, 17.94 Å³ per atom, 12.18 g/cm³", "Neighbours: Pd has 8 Pd at 2.94 Å and 4 Pb at 2.94 Å [cuboctahedron]. Pb has 12 Pd at 2.94 Å [cuboctahedron].", "Formation energy: −0.401 eV per atom, from fcc Pd (space group Fm-3m, ferromagnetic in the lowest state that our search found in B3LYP, unlike the real metal) and fcc Pb (space group Fm-3m).", "Magnetism: no moments. No lower state with moments came from a search in r²SCAN, or from a start with high spins in B3LYP.", "r²SCAN had relaxed the crystal to 16.87 Å³ per atom.", "Band gap (B3LYP): none, so it is a metal."]}, "run_times": {"this_calculation": ["r²SCAN single point, 6 runs (4 atoms): from 2 s (500 k-points, light settings) to 6 s (3,456 k-points) on 4 vCPUs (AMD EPYC), summing to 20 s.", "r²SCAN relaxation, 2 runs (4 atoms): 9 s (9×9×9 k-mesh, 5 steps) and 9 s (3,456 k-points, 2 steps) on 4 vCPUs (AMD EPYC).", "B3LYP single point, 3 runs (4 atoms, 500 k-points): from 40 s to 81 s (spin-polarised) on 16 vCPUs, summing to 2.9 min.", "B3LYP relaxation (4 atoms, 500 k-points, 5 steps): 73 s on 16 vCPUs (AMD EPYC).", "Together these used 69 vCPU-minutes."]}}